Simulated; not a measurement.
{"formula": "C14H15BrClN3O3", "space_group": "P-1", "property": "electric field gradients and quadrupole couplings", "method": {"name": "r²SCAN+rVV10", "program": "dft", "known_error": "In our tests on 74 crystals, 83 quadrupole couplings of various elements lay typically 10% from the measured ones, and within 25% four times in five, though small ones can be far off."}, "notes": ["The gradients are for atoms at rest. Vzz is the tensor's principal value of largest size. A coupling is the size of eQVzz/h, for the isotope's tabulated quadrupole moment Q (Stone, IAEA, INDC(NDS)-0833, 2021). A site's number counts its element's sites in the structure's order.", "Our tests had no ²H, and no ¹⁴N in a molecule. Where water or a CH₃, NH₃ or NH₄ group turns, a measured coupling is an average, and can be far smaller."], "caution": "Some of these results are doubtful; see the notes after them.", "values": {"sites": {"C1": {"Vzz_1e21_V_per_m2": 3.71, "asymmetry": 0.34}, "C2": {"Vzz_1e21_V_per_m2": -3.13, "asymmetry": 0.31}, "C3": {"Vzz_1e21_V_per_m2": 1.75, "asymmetry": 0.3}, "C4": {"Vzz_1e21_V_per_m2": 2.99, "asymmetry": 0.71}, "C5": {"Vzz_1e21_V_per_m2": -3.6, "asymmetry": 0.89}, "C6": {"Vzz_1e21_V_per_m2": -2.35, "asymmetry": 0.11}, "C7": {"Vzz_1e21_V_per_m2": 1.2, "asymmetry": 0.4}, "C8": {"Vzz_1e21_V_per_m2": 3.08, "asymmetry": 0.71}, "C9": {"Vzz_1e21_V_per_m2": -3.17, "asymmetry": 0.59}, "C10": {"Vzz_1e21_V_per_m2": 0.75, "asymmetry": 0.85}, "C11": {"Vzz_1e21_V_per_m2": -0.69, "asymmetry": 0.48}, "C12": {"Vzz_1e21_V_per_m2": 2.48, "asymmetry": 0.61}, "C13": {"Vzz_1e21_V_per_m2": 1.91, "asymmetry": 0.99}, "C14": {"Vzz_1e21_V_per_m2": 0.43, "asymmetry": 0.28}, "H1": {"Vzz_1e21_V_per_m2": 2.6, "asymmetry": 0.04, "isotope": "2H", "quadrupole_coupling_size_MHz": 0.18, "highest_NQR_line_MHz": 0.137}, "H2": {"Vzz_1e21_V_per_m2": 2.85, "asymmetry": 0.09, "isotope": "2H", "quadrupole_coupling_size_MHz": 0.197, "highest_NQR_line_MHz": 0.152}, "H3": {"Vzz_1e21_V_per_m2": 2.68, "asymmetry": 0.03, "isotope": "2H", "quadrupole_coupling_size_MHz": 0.185, "highest_NQR_line_MHz": 0.14}, "H4": {"Vzz_1e21_V_per_m2": 2.5, "asymmetry": 0.02, "isotope": "2H", "quadrupole_coupling_size_MHz": 0.172, "highest_NQR_line_MHz": 0.13}, "H5": {"Vzz_1e21_V_per_m2": 2.94, "asymmetry": 0.08, "isotope": "2H", "quadrupole_coupling_size_MHz": 0.203, "highest_NQR_line_MHz": 0.156}, "H6": {"Vzz_1e21_V_per_m2": 2.69, "asymmetry": 0.03, "isotope": "2H", "quadrupole_coupling_size_MHz": 0.186, "highest_NQR_line_MHz": 0.141}, "H7": {"Vzz_1e21_V_per_m2": 2.68, "asymmetry": 0.01, "isotope": "2H", "quadrupole_coupling_size_MHz": 0.185, "highest_NQR_line_MHz": 0.139}, "H8": {"Vzz_1e21_V_per_m2": 2.72, "asymmetry": 0.03, "isotope": "2H", "quadrupole_coupling_size_MHz": 0.188, "highest_NQR_line_MHz": 0.142}, "H9": {"Vzz_1e21_V_per_m2": 2.79, "asymmetry": 0.02, "isotope": "2H", "quadrupole_coupling_size_MHz": 0.193, "highest_NQR_line_MHz": 0.146}, "H10": {"Vzz_1e21_V_per_m2": 1.55, "asymmetry": 0.31, "isotope": "2H", "quadrupole_coupling_size_MHz": 0.107, "highest_NQR_line_MHz": 0.089}, "H11": {"Vzz_1e21_V_per_m2": 2.63, "asymmetry": 0.04, "isotope": "2H", "quadrupole_coupling_size_MHz": 0.182, "highest_NQR_line_MHz": 0.138}, "H12": {"Vzz_1e21_V_per_m2": 2.77, "asymmetry": 0.07, "isotope": "2H", "quadrupole_coupling_size_MHz": 0.191, "highest_NQR_line_MHz": 0.147}, "H13": {"Vzz_1e21_V_per_m2": 2.73, "asymmetry": 0.02, "isotope": "2H", "quadrupole_coupling_size_MHz": 0.188, "highest_NQR_line_MHz": 0.142}, "H14": {"Vzz_1e21_V_per_m2": 2.78, "asymmetry": 0.03, "isotope": "2H", "quadrupole_coupling_size_MHz": 0.192, "highest_NQR_line_MHz": 0.145}, "H15": {"Vzz_1e21_V_per_m2": 2.82, "asymmetry": 0.02, "isotope": "2H", "quadrupole_coupling_size_MHz": 0.195, "highest_NQR_line_MHz": 0.147}, "O1": {"Vzz_1e21_V_per_m2": -15.3, "asymmetry": 0.04, "isotope": "17O", "quadrupole_coupling_size_MHz": 9.46, "highest_NQR_line_MHz": 2.84}, "O2": {"Vzz_1e21_V_per_m2": 12.2, "asymmetry": 0.11, "isotope": "17O", "quadrupole_coupling_size_MHz": 7.53, "highest_NQR_line_MHz": 2.25}, "O3": {"Vzz_1e21_V_per_m2": 11.5, "asymmetry": 0.92, "isotope": "17O", "quadrupole_coupling_size_MHz": 7.14, "highest_NQR_line_MHz": 1.91}, "N1": {"Vzz_1e21_V_per_m2": -6.71, "asymmetry": 0.12, "isotope": "14N", "quadrupole_coupling_size_MHz": 3.32, "highest_NQR_line_MHz": 2.59}, "N2": {"Vzz_1e21_V_per_m2": -8.36, "asymmetry": 0.48, "isotope": "14N", "quadrupole_coupling_size_MHz": 4.13, "highest_NQR_line_MHz": 3.6}, "N3": {"Vzz_1e21_V_per_m2": 10.1, "asymmetry": 0.3, "isotope": "14N", "quadrupole_coupling_size_MHz": 5.02, "highest_NQR_line_MHz": 4.14}, "Br": {"Vzz_1e21_V_per_m2": 75.6, "asymmetry": 0.2, "isotope": "79Br", "quadrupole_coupling_size_MHz": 564, "highest_NQR_line_MHz": 284}, "Cl": {"Vzz_1e21_V_per_m2": 36.4, "asymmetry": 0.17, "Vzz_axis": "towards a neighbouring C", "isotope": "35Cl", "quadrupole_coupling_size_MHz": 71.9, "highest_NQR_line_MHz": 36.1}}}, "structure": {"cell": {"a": 8.746, "b": 9.828, "c": 10.236, "alpha": 115.74, "beta": 99.17, "gamma": 104.53}, "sites": [["C", "2i", 0.0138, 0.0826, 0.2401], ["C", "2i", 0.0586, 0.2845, 0.1635], ["C", "2i", 0.1137, 0.2305, 0.2575], ["C", "2i", 0.1365, 0.0069, 0.8706], ["C", "2i", 0.1773, 0.7584, 0.0445], ["C", "2i", 0.1956, 0.9492, 0.9663], ["C", "2i", 0.2109, 0.6041, 0.9547], ["C", "2i", 0.2182, 0.936, 0.4749], ["C", "2i", 0.2822, 0.8565, 0.5565], ["C", "2i", 0.3078, 0.6152, 0.8464], ["C", "2i", 0.362, 0.4713, 0.7724], ["C", "2i", 0.4195, 0.9106, 0.6727], ["C", "2i", 0.4453, 0.9328, 0.2491], ["C", "2i", 0.4679, 0.4945, 0.674], ["H", "2i", 0.0562, 0.0372, 0.313], ["H", "2i", 0.1281, 0.3955, 0.1687], ["H", "2i", 0.0909, 0.5035, 0.8913], ["H", "2i", 0.1096, 0.7492, 0.1234], ["H", "2i", 0.2333, 0.2996, 0.344], ["H", "2i", 0.2316, 0.6239, 0.7564], ["H", "2i", 0.2532, 0.3593, 0.7048], ["H", "2i", 0.2783, 0.5811, 0.0377], ["H", "2i", 0.3981, 0.5054, 0.5827], ["H", "2i", 0.4223, 0.1278, 0.5996], ["H", "2i", 0.4178, 0.7267, 0.9079], ["H", "2i", 0.4363, 0.8295, 0.7143], ["H", "2i", 0.4342, 0.4584, 0.8617], ["H", "2i", 0.424, 0.3935, 0.2568], ["H", "2i", 0.5114, 0.3943, 0.622], ["O", "2i", 0.0857, 0.8635, 0.3739], ["O", "2i", 0.3098, 0.0845, 0.5161], ["O", "2i", 0.4274, 0.8247, 0.2867], ["N", "2i", 0.0915, 0.8045, 0.9441], ["N", "2i", 0.3284, 0.9072, 0.1298], ["N", "2i", 0.3371, 0.0138, 0.074], ["Br", "2i", 0.1376, 0.64, 0.4756], ["Cl", "2i", 0.2597, 0.1893, 0.8975]], "relaxed_in": "r²SCAN+rVV10", "starting_structure": "a measured one from the Crystallography Open Database"}, "ground_state": {"method": "r²SCAN+rVV10", "program": "dft", "energy_above_hull_meV_per_atom": 312, "magnetic_order": "none"}, "notes_on_the_results": {"notes": ["By Löwdin's projections, Cl's p orbital along the axis of Vzz holds 1.25 electrons, and the two across it 1.93 each on average. These counts move charge from anions to cations, so they compare only between sites with like neighbours, and to about 0.03 electron. In our tests such counts followed large changes of a gradient, but not always those of about 10%.", "Where the asymmetry is near 1, Vzz's sign and axis say little.", "The remaining notes are on the crystal's structure and ground state.", "In our tests on crystals of molecules, so narrow a gap in r²SCAN+rVV10 was typically 25 to 40% narrower than HSE06's, which may itself be too narrow."]}, "run_times": {"this_property": ["r²SCAN+rVV10 single point with electric field gradients (74 atoms, 60 k-points): 27 s on 16 vCPUs (AMD EPYC).", "r²SCAN+rVV10 single point (74 atoms, 60 k-points): 32 s on 16 vCPUs (AMD EPYC).", "Together these used 16 vCPU-minutes."]}}